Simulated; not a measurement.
{"formula": "Ag3CuS2", "space_group": "I4_1/amd", "property": "the gap, split-off energies, and Rashba and valley splittings of an insulator", "method": {"name": "a study of the band edges with spin–orbit coupling, starting from the crystal as relaxed in r²SCAN", "program": "dft", "settings": {"functional": "r2SCAN"}, "run_in": "r²SCAN with spin–orbit coupling", "as_run": ["The DFT code calculated the crystal again in r²SCAN with spin–orbit coupling, self-consistently and with no atom moved."], "in_general": "The DFT code finds the band edges self-consistently with spin–orbit coupling, on the ground state's structure. A Rashba or other linear coefficient is half the slope at which the spins' branches part, from where time reversal joins them. In r²SCAN, split-off energies lie typically 5% under the measurements in Carrier and Wei (arXiv:cond-mat/0403409). One giant Rashba splitting matches Sakano's photoemission (arXiv:1205.3005). The gaps are too narrow. The DFT code gives the levels and spins. Our own scripts take their differences and slopes, and take the crystal field out of a split-off energy by Hopfield's model."}, "notes": ["The DFT code calculated the crystal again in r²SCAN with spin–orbit coupling, self-consistently and with no atom moved.", "The crystal has an inversion, which with time reversal keeps every level twofold, so no band's spins are split."], "values": {"band_gap_with_spin–orbit_coupling_in_r²SCAN_in_eV": 0.46, "split-off_energy_of_the_valence_edge_in_r²SCAN_in_eV": null, "spin_splitting_at_the_valence_edge_in_r²SCAN_in_meV": 0, "linear_coefficient_of_the_valence_edge's_spin_splitting_in_r²SCAN_in_eV_Å": 0, "share_of_Rashba's_pattern_in_the_valence_edge's_spins_in_r²SCAN_in_%": 0, "share_of_the_valence_edge's_spins_on_one_axis_in_r²SCAN_in_%": null, "overall_share_of_the_valence_edge's_spins_on_one_axis_in_r²SCAN_in_%": null, "split-off_energy_of_the_conduction_edge_in_r²SCAN_in_eV": null, "spin_splitting_at_the_conduction_edge_in_r²SCAN_in_meV": 0, "linear_coefficient_of_the_conduction_edge's_spin_splitting_in_r²SCAN_in_eV_Å": 0, "share_of_Rashba's_pattern_in_the_conduction_edge's_spins_in_r²SCAN_in_%": 0, "share_of_the_conduction_edge's_spins_on_one_axis_in_r²SCAN_in_%": null, "overall_share_of_the_conduction_edge's_spins_on_one_axis_in_r²SCAN_in_%": null, "valley_splitting_of_the_valence_edge_in_r²SCAN_in_meV": 0}, "structure": {"origin_choice": 2, "cell": {"a": 8.537, "c": 12.064}, "sites": [["Ag", "8c", 0, 0, 0], ["Ag", "16g", 0.3153, 0.5653, 0.875], ["Cu", "8e", 0, 0.25, 0.2245], ["S", "16h", 0, -0.0023, 0.2131]], "relaxed_in": "r²SCAN", "starting_structure": "a measured one from the Crystallography Open Database"}, "notes_on_the_results": {"notes": ["Band gap with the coupling: 0.46 eV, direct, at Γ, against 0.47 eV without it.", "Without the coupling, neither edge is a threefold level that lies clear of the other bands, so no split-off energy is given."]}, "run_times": {"this_calculation": ["r²SCAN+SOC single point with band energies (24 atoms, 75 k-points, with a search for the band edges over many further k-points): 51 s on 16 vCPUs (AMD EPYC)."]}}